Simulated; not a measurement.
{"formula": "TaTe2", "space_group": "Pnma", "property": "Bader charges", "method": {"name": "r²SCAN+rVV10, with Bader's analysis of the density", "program": "our DFT code", "known_error": "In our tests on over 100 crystals, our DFT code's and VASP's mean charges of an element differed by 0.01 e in the median, and by about 0.3 e at most, in perchlorates, where our DFT code's match a calculation with all the electrons."}, "notes": ["Sites are numbered by element in the order of the structure's list, and are given only where an element's atoms differ by 0.05 e or more.", "A Bader charge is not an oxidation state: in a salt it's usually smaller, and in an alloy it also counts how the atoms share the space.", "Our own script averages the atoms' charges, and gives any maximum of the density on a bond between two like atoms of a non-metal or metalloid to those atoms.", "Electrons between the atoms, as in an electride, count as an atom's unless the density has a maximum there.", "The values leave out spin–orbit coupling."], "values": {"mean_charges_e": {"Ta": 1.13, "Te": -0.57}, "charges_of_unlike_sites_e": {"Te1": -0.53, "Te2": -0.6}, "mean_basin_volumes_Å3": {"Ta": 15.8, "Te": 32.2}}, "structure": {"cell": {"a": 6.677, "b": 3.559, "c": 13.511}, "sites": [["Ta", "4c", 0.1854, 0.25, 0.0044], ["Te", "4c", 0.0708, 0.25, 0.3948], ["Te", "4c", 0.4213, 0.25, 0.6534]], "relaxed_in": "r²SCAN+rVV10", "starting_structure": "a calculated one from the Open Quantum Materials Database"}, "ground_state": {"method": "r²SCAN+rVV10", "program": "our DFT code", "energy_above_hull_meV_per_atom": 22, "magnetic_order": "none"}, "notes_on_the_results": {"notes": ["The remaining notes are on the crystal's structure and ground state.", "The crystal's relaxation began in space group Pmn2_1 with 12 atoms in the primitive cell, and ended within 0.03 Å of the higher symmetry of space group Pnma.", "The crystal lies 22 meV per atom above another structure of this formula, one from the Materials Project in space group C2/m."]}, "run_times": {"this_property": ["Our DFT code, r²SCAN+rVV10 single point with Bader charges (12 atoms, 288 k-points): 29 s on 16 vCPUs (AMD EPYC)."]}}